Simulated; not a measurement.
{"formula": "BiMgZnO4", "space_group": "Imma", "property": "band gap", "method": {"name": "HSE06, without phonons or spin–orbit coupling, but for the values that name the coupling", "program": "dft", "known_error": "We have no test on such magnets, and in our tests on 44 magnetic insulators of 3d metals HSE06 missed the measured gap by 0.7 eV on average."}, "notes": ["Whether the gap is direct is judged in the zone of the magnetic cell, which is twice as large as the crystal's primitive cell and folds its bands.", "That is with the moments along c, and is only an estimate, since a magnet's band edges may be other states in the two methods.", "The remaining notes are on the crystal's structure and ground state.", "r²SCAN can choose the wrong magnetic order, or give one to a crystal that really has none."], "caution": "The crystal's structure or ground state is in some doubt; see the notes after the results.", "values": {"band_gap_eV": 0.78, "gap_type": "indirect", "least_direct_gap_eV": 1.01, "band_gap_with_spin_orbit_eV": 0.77, "sizes_of_the_largest_moments_within_atomic_spheres_μB": {"O": 0.18, "Bi": 0.11}}, "structure": {"cell": {"a": 6.204, "b": 6.528, "c": 8.766}, "sites": [["Bi", "4a", 0, 0, 0], ["Mg", "4c", 0.25, 0.25, 0.25], ["Zn", "4e", 0, 0.25, 0.6345], ["O", "8h", 0, 0.0213, 0.2503], ["O", "8i", 0.2487, 0.25, 0.0103]], "relaxed_in": "r²SCAN", "starting_structure": "a calculated one from the Alexandria database"}, "ground_state": {"method": "r²SCAN", "program": "dft", "energy_above_hull_meV_per_atom": 128, "band_gap_eV": 0.06, "band_gap_with_spin_orbit_eV": 0.05, "magnetic_order": "antiferromagnetic"}, "notes_on_the_results": {"notes": ["The gap with spin–orbit coupling is HSE06's, less the 0.01 eV that the coupling takes from the gap in r²SCAN on this structure.", "The coupling changes the ground state's gap by at most a third, and on average narrows its direct gaps by under a third of the least one, so the bands are taken not to be inverted by it.", "The remaining notes are on the crystal's structure and ground state.", "By the formula's charges, its Bi has a partly filled s shell, so in the real crystal those ions may split into two valences, and have no moments. In our tests the lowest forms of BaBiO₃, SrBiO₃ and BiO₂ had two Bi sites and no moments."]}, "run_times": {"this_property": ["HSE06 single point with band energies, 2 runs (28 atoms, 24 k-points, spin-polarised): 58 s (bands at 6 k-points) and 63 s (bands at 4 k-points) on 16 vCPUs (AMD EPYC)."]}}